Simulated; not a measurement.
{"material": "amorphous Si₆₁Al₂₅B₁₄ oxide", "family": "silicate glasses and oxynitrides", "design": {"base": "Si", "second": "Al", "second_percent": 25, "third": "B", "third_percent": 14, "fourth": null, "fourth_percent": 0, "nitrogen": 0}, "nominal_atomic_percent": {"Al": 8.91, "B": 4.99, "O": 64.35, "Si": 21.75}, "method": "One cell of this glass, which learned potentials quenched from the melt and DFT then relaxed. One cell's values scatter about the glass's. Springs kept the hot anions from pairing. So fast a quench leaves more disorder than a real glass has, and the composition may really crystallise or unmix. VASP then calculated the cells in r²SCAN+rVV10 at one k-point, without spin. A cell counts as relaxed if no force is over 0.15 eV/Å. A learned potential proposes how the ions follow a strain or a field, and directions in which it slides are pinned. That can leave one cell's modulus a fifth too high. The moduli are Voigt's averages, an upper bound. Neighbours are counted within 1.32 times the cation's usual distance to its three nearest anions, and their means are over the cations. The mean bond length averages each kind of bond's median. The formation energy is from the elements' crystals and molecules, whose runs had their own cutoff and k-meshes, with no correction. The electrons' responses are plain r²SCAN's. The spectrum is of independent electrons on a finer mesh, with the empty bands raised by HSE06's shift. Tauc's line is fitted where α is 30,000 to 200,000 per cm, and no gap is given where it ends well below the cells' lowest transitions. The index is at 633 nm, from ε∞ in a finite field, with that spectrum's dispersion.", "check_against_measurements": {"summary": "Against measurements on dense films and bulk glasses of oxides and oxynitrides, this method's mean error, and its root-mean-square error in a change, were: density 1% low and 5% (45 cases); Young's modulus 18% low and 21% (29 cases); index 1% high and 3% (34 cases); dielectric constant κ 3% low and 37% (76 cases); Tauc gap 13% low and 23% (31 cases, and 1 with no value). Over amorphous materials of all sorts, they were 1% high and 2% for 50 bond lengths, and 1% high and 13% for 53 coordination numbers. No formation energy or thermal conductivity was compared.", "properties": {"density": {"bar": "met", "least_change_taken_as_resolved": "12%"}, "Young's modulus": {"bar": "missed, with an error in a change of 21% (23% among films), against a bar of 11% and 64% for predicting no change", "least_change_taken_as_resolved": "26%"}, "refractive index": {"bar": "missed, with an error in a change of 4.1% among films, against a bar of 3.5% and 19% for predicting no change", "least_change_taken_as_resolved": "7%"}, "dielectric constant κ": {"bar": "missed, with an error in a change of 37% (45% among films), against a bar of 15% and 90% for predicting no change", "least_change_taken_as_resolved": "57%"}, "Tauc gap": {"bar": "missed, with an error in a change of 23%, against a bar of 9% and 39% for predicting no change", "least_change_taken_as_resolved": "26%"}, "mean bond length": {"bar": "missed, with an error in a change of 2.7% among films, against a bar of 2% and 22% for predicting no change", "least_change_taken_as_resolved": "4%"}, "mean coordination number": {"bar": "missed, with an error in a change of 13% (15% among films), against a bar of 10% and 69% for predicting no change", "least_change_taken_as_resolved": "17%"}}}, "atoms_in_the_cell": {"Al": 9, "B": 5, "O": 65, "Si": 22}, "density_g_per_cm3": 2.46, "youngs_modulus_gpa": 77.674, "mean_coordination": 3.944, "mean_bond_length_angstrom": 1.639, "formation_energy_ev_per_atom": -2.901, "static_dielectric_constant": 4.932, "refractive_index": 1.531, "tauc_gap_ev": 6.437, "bulk_modulus_gpa": 47.44, "shear_modulus_gpa": 31.649, "electronic_dielectric_constant": 2.317, "hse06_gap_between_levels_at_gamma_ev": 5.984, "failures": [], "structure_from_the_learned_potential": {"cubic_cell_side_angstrom": 11.12, "positions_angstrom": {"Al": [[3.773, 2.471, 8.084], [4.805, 0.556, 3.426], [1.812, 0.242, 7.869], [8.837, 1.38, 7.426], [9.428, 6.335, 0.701], [9.407, 10.538, 9.841], [0.908, 5.067, 10.547], [9.981, 8.935, 2.46], [10.38, 5.644, 7.05]], "B": [[6.414, 3.277, 7.556], [3.665, 5.916, 4.887], [8.69, 4.515, 5.086], [4.538, 6.151, 8.283], [10.543, 11.093, 5.977]], "O": [[8.278, 11.026, 8.353], [10.458, 7.34, 3.026], [5.436, 6.671, 9.026], [2.065, 9.403, 4.614], [1.035, 5.087, 7.004], [6.199, 9.256, 8.685], [2.09, 1.879, 0.689], [8.577, 3.31, 10.242], [6.401, 6.9, 6.075], [4.322, 0.678, 5.03], [1.956, 5.835, 9.349], [8.979, 8.068, 1.077], [10.728, 10.148, 5.004], [10.596, 2.769, 3.054], [10.733, 6.492, 10.619], [8.287, 7.331, 4.448], [2.189, 9.9, 8.645], [6.667, 7.975, 10.815], [7.336, 4.529, 4.951], [9.456, 4.314, 6.119], [6.096, 10.994, 6.822], [4.035, 3.296, 9.621], [10.056, 2.442, 8.248], [10.32, 5.053, 1.516], [4.561, 1.227, 11.082], [6.494, 9.161, 4.452], [2.494, 5.225, 4.929], [6.269, 3.369, 0.047], [0.384, 0.176, 6.918], [0.17, 3.533, 10.086], [1.594, 1.707, 8.814], [7.798, 2.894, 7.767], [10.529, 0.743, 10.022], [10.455, 6.701, 5.672], [0.894, 3.104, 5.237], [8.181, 10.248, 11.024], [6.618, 9.229, 1.837], [3.694, 7.284, 4.808], [4.046, 8.583, 10.085], [9.403, 5.163, 8.454], [0.362, 9.797, 2.516], [1.387, 8.272, 10.383], [6.175, 4.612, 7.254], [6.468, 0.335, 3.201], [2.106, 3.092, 2.98], [7.919, 5.536, 0.352], [3.994, 9.473, 6.326], [9.38, 0.706, 5.976], [0.174, 7.047, 8.165], [4.832, 5.18, 4.922], [3.582, 5.886, 7.527], [2.632, 10.47, 0.073], [8.33, 3.386, 1.811], [7.859, 8.971, 6.664], [3.622, 0.372, 2.259], [2.115, 7.676, 6.828], [9.356, 4.996, 3.858], [2.998, 3.341, 6.821], [3.533, 0.712, 7.473], [4.063, 3.454, 1.241], [10.083, 8.968, 9.529], [1.15, 0.797, 3.919], [5.51, 2.36, 7.667], [1.793, 4.638, 0.823], [8.728, 9.933, 3.106]], "Si": [[4.747, 2.866, 10.997], [0.02, 7.785, 9.644], [2.574, 9.329, 10.067], [0.847, 10.299, 3.959], [9.76, 6.689, 4.268], [0.16, 2.063, 9.46], [2.904, 8.457, 5.638], [3.217, 0.68, 0.739], [7.258, 8.115, 5.409], [2.448, 3.332, 1.412], [7.14, 10.001, 3.175], [4.509, 11.021, 6.403], [6.179, 5.319, 5.776], [7.608, 8.933, 0.603], [7.728, 3.944, 0.371], [7.113, 10.04, 7.628], [5.551, 8.202, 9.704], [1.781, 6.399, 7.838], [9.017, 3.671, 8.757], [0.902, 2.381, 3.78], [9.695, 3.967, 2.474], [1.931, 4.101, 5.961]]}}, "structure_relaxed_by_dft": {"cubic_cell_side_angstrom": 10.969, "positions_angstrom": {"Al": [[3.514, 2.406, 8.111], [4.735, 0.673, 3.395], [1.72, 0.219, 7.728], [8.679, 1.473, 7.275], [9.392, 6.318, 0.953], [9.282, 10.439, 9.649], [0.908, 5.055, 10.545], [9.78, 8.829, 2.33], [10.379, 5.675, 6.93]], "B": [[6.207, 3.265, 7.617], [3.599, 5.785, 4.739], [8.614, 4.353, 5.083], [4.822, 5.644, 7.984], [10.292, 0.012, 5.884]], "O": [[8.193, 10.946, 8.182], [10.094, 7.05, 2.675], [5.498, 6.452, 8.794], [2.023, 9.216, 4.657], [1.116, 4.969, 6.984], [6.099, 9.093, 8.451], [2.097, 1.867, 0.659], [8.476, 3.503, 10.113], [6.309, 6.798, 5.948], [4.198, 0.768, 4.981], [1.996, 5.782, 9.374], [8.829, 8.111, 0.951], [10.508, 9.945, 5.007], [10.392, 2.554, 3.045], [10.562, 6.418, 10.557], [8.215, 7.183, 4.39], [1.992, 9.702, 8.475], [6.508, 7.894, 10.618], [7.243, 4.307, 5.087], [9.458, 4.23, 6.055], [6.056, 10.964, 6.691], [3.798, 3.356, 9.585], [9.885, 2.512, 8.142], [10.212, 4.778, 1.448], [4.578, 1.268, 10.89], [6.384, 9.033, 4.329], [2.429, 5.104, 4.808], [6.144, 3.542, 10.894], [0.242, 0.272, 6.859], [0.213, 3.551, 9.966], [1.622, 1.753, 8.637], [7.613, 3.001, 7.666], [10.438, 0.767, 9.869], [10.507, 6.546, 5.395], [0.818, 3.008, 5.222], [7.977, 10.239, 10.761], [6.479, 9.248, 1.751], [3.676, 7.145, 4.686], [3.934, 8.344, 9.749], [9.227, 5.284, 8.246], [0.377, 9.499, 2.547], [1.312, 8.191, 10.348], [5.827, 4.656, 7.248], [6.405, 0.458, 3.229], [2.073, 2.953, 3.012], [7.815, 5.583, 0.673], [4.064, 9.333, 6.204], [9.164, 0.805, 5.788], [0.261, 6.946, 8.059], [4.772, 5.03, 4.739], [3.613, 5.639, 7.497], [2.706, 10.334, 10.935], [8.126, 3.217, 1.772], [7.804, 8.893, 6.507], [3.613, 0.342, 2.208], [2.256, 7.511, 6.822], [9.16, 4.812, 3.779], [3.028, 3.189, 6.65], [3.463, 0.641, 7.429], [4.074, 3.372, 1.36], [9.909, 8.855, 9.336], [1.136, 0.684, 3.936], [5.335, 2.359, 7.829], [1.827, 4.628, 0.958], [8.615, 9.842, 3.077]], "Si": [[4.665, 2.919, 10.865], [10.968, 7.675, 9.524], [2.519, 9.152, 9.869], [0.807, 10.056, 3.986], [9.629, 6.474, 4.097], [0.175, 2.109, 9.316], [2.955, 8.294, 5.603], [3.243, 0.675, 0.687], [7.174, 8.021, 5.29], [2.447, 3.279, 1.474], [7.027, 9.953, 3.108], [4.458, 10.91, 6.317], [6.059, 5.24, 5.645], [7.43, 8.91, 0.492], [7.593, 4.02, 0.42], [7.033, 9.946, 7.479], [5.457, 7.965, 9.421], [1.978, 6.226, 7.83], [8.884, 3.794, 8.612], [0.855, 2.253, 3.789], [9.524, 3.74, 2.409], [1.92, 3.988, 5.882]]}}, "run_times": ["melt and quench on the learned potential PET-MAD-S 1.6 (with VASP's single points, to correct its pressure), 6 runs (101 atoms): 3,156 to 5,636 s each on 4 vCPUs (AMD EPYC, Intel Xeon).", "r²SCAN+rVV10 relaxation in VASP, 6 runs (101 atoms): 254 to 665 s each on 16 vCPUs (AMD EPYC).", "r²SCAN response to a field in VASP, 4 runs (101 atoms): 656 to 2,506 s each on 16 vCPUs (AMD EPYC, Intel Xeon).", "r²SCAN+rVV10 force constants in VASP, 4 runs (101 atoms): 476 to 763 s each on 16 vCPUs (AMD EPYC).", "r²SCAN+rVV10 elastic constants in VASP, 6 runs (101 atoms): 714 to 1,279 s each on 16 vCPUs (AMD EPYC, Intel Xeon).", "HSE06 levels in VASP, 4 runs (101 atoms): 89 to 156 s each on 16 vCPUs (AMD EPYC, Intel Xeon).", "r²SCAN optical spectrum in VASP, 4 runs (101 atoms): 454 to 1,064 s each on 16 vCPUs (AMD EPYC).", "r²SCAN response to a field in VASP (again, by damped steps, as the Born charges had missed their sum rule) (101 atoms): 2,555 s on 16 vCPUs (AMD EPYC)."]}